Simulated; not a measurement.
{"formula": "Cu2NiGeS4", "space_group": "C2", "property": "electric field gradients and quadrupole couplings", "method": {"name": "r²SCAN", "program": "our DFT code", "known_error": "In our tests on 74 crystals, none a known magnet or with a U, 83 quadrupole couplings lay typically 10% from the measured ones, but small ones can be far off, and in four salts with nearly degenerate d orbitals Fe's Mössbauer splittings were mostly 1.6 to 3 times too large."}, "notes": ["The gradients are for atoms at rest. Vzz is the tensor's principal value of largest size. A coupling is the size of eQVzz/h, for the isotope's tabulated quadrupole moment Q (Stone, IAEA, INDC(NDS)-0833, 2021). A site's number counts its element's sites in the structure's order.", "The gradient at Ni is less sure than the known error says. In our repeats of gradients over 0.3 × 10²¹ V/m² that passed our other checks, our DFT code's and VASP's sizes differed by over a quarter at 17 of 48 sites of Ni and 12 of 44 of Ir, against 4% of all others.", "The gradients are those of the magnetic state, whose order, uneven filling of the orbitals or slight distortion can give a site a gradient or an asymmetry that the structure's symmetry forbids. Where it makes a site's atoms differ, the largest is given. An NQR line leaves out the hyperfine field of that order, which would split it.", "The remaining notes are on the crystal's structure and ground state.", "r²SCAN can choose the wrong magnetic order, or give one to a crystal that really has none."], "caution": "The crystal's structure or ground state is in some doubt; see the notes after the results.", "values": {"sites": {"Cu1": {"Vzz_1e21_V_per_m2": -1.35, "asymmetry": 0.08, "Vzz_axis": "at 42° to its shortest bond (to S)", "isotope": "63Cu", "quadrupole_coupling_size_MHz": 7.17, "highest_NQR_line_MHz": 3.59}, "Cu2": {"Vzz_1e21_V_per_m2": -1.6, "asymmetry": 0.14, "Vzz_axis": "at 39° to its shortest bond (to S)", "isotope": "63Cu", "quadrupole_coupling_size_MHz": 8.5, "highest_NQR_line_MHz": 4.27}, "Ni": {"Vzz_1e21_V_per_m2": 5.53, "asymmetry": 0.64, "isotope": "61Ni", "quadrupole_coupling_size_MHz": 21.7, "highest_NQR_line_MHz": 11.5}, "Ge1": {"Vzz_1e21_V_per_m2": 0.94, "asymmetry": 0.71, "isotope": "73Ge", "quadrupole_coupling_size_MHz": 4.45, "highest_NQR_line_MHz": 0.709}, "Ge2": {"Vzz_1e21_V_per_m2": 1.11, "asymmetry": 0.2, "isotope": "73Ge", "quadrupole_coupling_size_MHz": 5.25, "highest_NQR_line_MHz": 0.872}, "S1": {"Vzz_1e21_V_per_m2": 12.2, "asymmetry": 0.44, "isotope": "33S", "quadrupole_coupling_size_MHz": 20.5, "highest_NQR_line_MHz": 10.6}, "S2": {"Vzz_1e21_V_per_m2": 12.1, "asymmetry": 0.42, "isotope": "33S", "quadrupole_coupling_size_MHz": 20.3, "highest_NQR_line_MHz": 10.4}, "S3": {"Vzz_1e21_V_per_m2": 12.1, "asymmetry": 0.12, "isotope": "33S", "quadrupole_coupling_size_MHz": 20.2, "highest_NQR_line_MHz": 10.1}, "S4": {"Vzz_1e21_V_per_m2": 12.1, "asymmetry": 0.09, "isotope": "33S", "quadrupole_coupling_size_MHz": 20.3, "highest_NQR_line_MHz": 10.1}}}, "structure": {"cell": {"a": 11.593, "b": 5.265, "c": 10.536, "beta": 116.92}, "sites": [["Cu", "4c", 0.2487, 0, 0.1266], ["Cu", "4c", 0.2489, 0.501, 0.3763], ["Ni", "4c", 0.016, 0.001, 0.7584], ["Ge", "2a", 0, 0.5166, 0], ["Ge", "2b", 0, 0.4857, 0.5], ["S", "4c", 0.1217, 0.2399, 0.432], ["S", "4c", 0.1223, 0.7582, 0.1914], ["S", "4c", 0.125, 0.7411, 0.6817], ["S", "4c", 0.1264, 0.2641, 0.9435]], "relaxed_in": "r²SCAN", "starting_structure": "a calculated one from the Alexandria database"}, "ground_state": {"method": "r²SCAN", "program": "our DFT code", "energy_above_hull_meV_per_atom": 10, "magnetic_order": "antiferromagnetic"}, "notes_on_the_results": {"notes": ["By Löwdin's projections, Cu1's d orbitals hold 9.74 electrons, and dxy + dx²−y² − (dxz + dyz)/2 − dz² is −0.01, with z along the axis of Vzz; Cu2's d orbitals hold 9.75 electrons, and dxy + dx²−y² − (dxz + dyz)/2 − dz² is −0.01, with z along the axis of Vzz. These counts move charge from anions to cations, so they compare only between sites with like neighbours, and to about 0.03 electron. A positive imbalance makes Vzz more positive, but uneven p orbitals, which aren't counted, often outweigh it.", "The remaining notes are on the crystal's structure and ground state.", "The crystal's relaxation began in space group I-42m with 8 atoms in the primitive cell, and didn't keep that symmetry.", "Calculated moments can open a gap as narrow as this crystal's in one that is really a metal, as r²SCAN's do in TaSe₂, though a real gap may also be wider."]}, "run_times": {"this_property": ["Our DFT code, r²SCAN single point with electric field gradients (32 atoms, 256 k-points, spin-polarised): 5.2 min on 16 vCPUs (AMD EPYC).", "Our DFT code, r²SCAN single point (32 atoms, 256 k-points, spin-polarised): 5.8 min on 16 vCPUs (AMD EPYC).", "Together these used 2.9 vCPU-hours."]}}